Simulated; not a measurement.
{"material": "amorphous Si₅₃Mg₃₀Al₁₇ oxide", "nominal_atomic_percent": {"Al": 6.5, "Mg": 11.47, "O": 61.76, "Si": 20.27}, "how_its_cells_were_made": "The learned potential PET-MAD-S 1.6 cooled 6 melts of about 99 atoms (starting temperature 3700 to 4200 K) at 82 to 93 K/ps, with its pressure corrected to DFT's, to 45% of their starting temperature, and then to 300 K in a few ps. VASP, in r²SCAN+rVV10 without spin, then relaxed each glass's atoms and volume at 0 K. Springs kept the hot anions from pairing. So fast a quench leaves more disorder than a real glass has, and the composition may really crystallise or unmix.", "cells": 6, "density": {"method": "The volume that VASP's r²SCAN+rVV10 gave after the learned potential's quench.", "known_error": "It was 4% from the measured density (root mean square) in 45 oxide glasses and dense films.", "g_per_cm3": 2.67}, "thermal_conductivity": {"method": "Calculated by the harmonic theory of Allen and Feldman, in r²SCAN+rVV10 without spin, by our plane-wave PAW DFT code. That relaxed each cell's atoms again at its volume, to 0.003 eV/Å, and found its force constants by perturbation theory, at 500 eV and Γ. They were interpolated to 4×4×4 wavevectors, with the long-ranged forces of the Born charges. A mode's diffusivity sums its couplings to the others by the heat flux, and we gave that sum's delta function a Gaussian's standard deviation of 1.4 to 1.5 meV, which is four spacings of the lower half of the modes. The modes have Bose–Einstein statistics, and the structure is frozen at every temperature. Anharmonicity, the long free paths of sound waves, any electrons' heat and a film's interfaces are left out.", "known_error": "It usually reads low, and it failed its check on films. For about 55 bulk oxide glasses at room temperature, it gave a median 0.8 of the measured value, and 0.65 to 1.1 for eight in ten. About a quarter of those were measured as diffusivities, which we multiplied by our own heat capacities. For 19 oxide and nitride films the median was 0.8 too, but that range was 0.5 to 1.6, and it predicted the changes between one laboratory's films no better than assuming none. In–Zn and In–Ga–Zn oxides read 0.45 to 0.75, and no oxide of Hf or Zr could be checked. Other temperatures are nearly unchecked, and the cold values can be much lower still, as Si₃N₄'s was at 100 K.", "numerical_tests": "In tests on three to fourteen oxide cells each, other k-points, a higher cutoff or HSE06 moved the value at 300 K by under 2%. Twice the atoms moved Al₂O₃'s by 2%, and SiO₂'s by −1 ± 8%. VASP's force constants, with our own sum, agreed within 3% in two cells.", "at_300_k_w_per_m_k": 1.04, "its_standard_error_over_the_cells": 0.02, "by_cell_at_300_k_w_per_m_k": {"1": 1.02, "2": 0.998, "3": 1.16, "4": 1.03, "5": 1.0, "6": 1.04}, "thermal_diffusivity_at_300_k_mm2_per_s": 0.497, "by_temperature_w_per_m_k": {"100 K": 0.494, "150 K": 0.709, "200 K": 0.859, "250 K": 0.965, "300 K": 1.04, "400 K": 1.14, "500 K": 1.2, "600 K": 1.24}}, "minimum_thermal_conductivity": {"method": "Cahill and Pohl's formula, for comparison, with the speeds of sound from Voigt's averages of VASP's r²SCAN+rVV10 elastic constants. For those a learned potential proposed how the ions follow a strain.", "known_error": "For about 75 oxides and nitrides, the value at 300 K was a median 1.0 times the measured one, and 0.7 to 1.6 for eight in ten. Such cells' Young's moduli average about a fifth under the measured ones, so the speeds are probably a tenth low.", "longitudinal_and_transverse_speeds_km_per_s": [6.4, 3.62], "at_300_k_w_per_m_k": 1.2, "at_high_temperature_w_per_m_k": 1.4}, "thermodynamics": {"method": "Our harmonic sums over the same r²SCAN+rVV10 modes of our DFT code, at constant volume.", "known_error": "They weren't checked against measurements. They leave out anharmonicity, expansion, the glass transition and the configurational entropy.", "heat_capacity_j_per_g_k": {"100 K": 0.272, "150 K": 0.44, "200 K": 0.579, "250 K": 0.693, "300 K": 0.786, "400 K": 0.92, "500 K": 1.01, "600 K": 1.07}, "vibrational_entropy_at_300_k_j_per_k_and_mole_of_atoms": 14.7, "zero_point_energy_mev_per_atom": 94.6}, "vibrations": {"method": "Our sums over the same harmonic r²SCAN+rVV10 modes and Allen–Feldman diffusivities of our DFT code, with the cells pooled. A participation ratio is 1 where all atoms share a mode's energy equally.", "known_error": "They weren't checked against measurements. In four cells of various glasses, VASP's wavenumbers agreed within about 5 cm⁻¹ (root mean square). So small a cell describes the lowest band poorly, and overstates a localised mode's participation ratio.", "columns": ["per cent of the modes", "their mean diffusivity in mm²/s", "per cent of the conductivity at 300 K", "their mean participation ratio at Γ", "per cent of the infrared intensity at Γ, by the Born charges of every cell"], "by_wavenumber_per_cm": {"0 to 100": [4.7, 0.98, 14.6, 0.43, 0.4], "100 to 200": [13.0, 0.691, 27.2, 0.47, 1.8], "200 to 300": [13.9, 0.562, 22.1, 0.45, 3.9], "300 to 400": [13.9, 0.464, 16.4, 0.47, 7.1], "400 to 500": [11.8, 0.362, 9.4, 0.47, 10.1], "500 to 600": [9.1, 0.285, 4.8, 0.36, 8.2], "600 to 700": [6.4, 0.229, 2.2, 0.3, 5.8], "700 to 800": [5.6, 0.167, 1.1, 0.23, 7.0], "800 to 900": [4.6, 0.109, 0.5, 0.12, 11.3], "900 to 1000": [5.8, 0.142, 0.6, 0.13, 15.5], "1000 to 1100": [6.7, 0.206, 0.7, 0.17, 18.2], "1100 to 1200": [3.9, 0.226, 0.4, 0.1, 8.8], "1200 to 1300": [0.6, 0.143, 0.0, 0.04, 1.8]}}, "dielectric_response": {"method": "Perturbation theory in r²SCAN+rVV10 by our DFT code, on a shifted 2×2×2 mesh, with the ions' part from the harmonic modes at Γ. One soft mode can dominate that part in a cell, so these are medians over every cell.", "known_error": "These weren't themselves checked against measurements. In 356 oxide cells both constants were a median 2% above those of a method in VASP, whose static constant erred by about 25% against measured oxides. That one was 1.6 to 1.8 times too high for five of nine films with much La or Zr, and only 0.4 to 0.6 of the four highest measured constants, those of Nb₂O₅, SrTa₂O₆, LaLuO₃ and a bismuth borate.", "electronic_dielectric_constant": 2.47, "static_dielectric_constant": 6.47, "mean_born_charges_e": {"Al": 2.71, "Mg": 2.03, "O": -1.68, "Si": 3.09}}, "run_times": ["r²SCAN+rVV10 relaxation, perturbation theory with a field and Allen–Feldman sums in our DFT code, 6 runs (97 to 102 atoms): 373 to 439 s each on 16 vCPUs (AMD EPYC)."]}